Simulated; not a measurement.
{"formula": "Rb4CdSi2O7", "space_group": "P-1", "property": "electric field gradients and quadrupole couplings", "method": {"name": "r²SCAN", "program": "dft", "known_error": "In our tests on 74 crystals, 83 quadrupole couplings of various elements lay typically 10% from the measured ones, and within 25% four times in five, though small ones can be far off."}, "notes": ["The gradients are for atoms at rest. Vzz is the tensor's principal value of largest size. A coupling is the size of eQVzz/h, for the isotope's tabulated quadrupole moment Q (Stone, IAEA, INDC(NDS)-0833, 2021). A site's number counts its element's sites in the structure's order.", "The remaining notes are on the crystal's structure and ground state.", "The gap in r²SCAN is typically 20 to 30% too narrow, by our tests."], "caution": "Some of these results are doubtful; see the notes after them.", "structure": {"cell": {"a": 6.478, "b": 6.789, "c": 7.095, "alpha": 110.65, "beta": 102.29, "gamma": 104.03}, "sites": [["Rb", "2i", 0.1895, 0.4386, 0.7816], ["Rb", "2i", 0.401, 0.9514, 0.7048], ["Cd", "1a", 0, 0, 0], ["Si", "2i", 0.2909, 0.4321, 0.282], ["O", "1h", 0.5, 0.5, 0.5], ["O", "2i", 0.0567, 0.2842, 0.2981], ["O", "2i", 0.2821, 0.6564, 0.2587], ["O", "2i", 0.3362, 0.2515, 0.0809]], "relaxed_in": "r²SCAN", "starting_structure": "a calculated one from the Open Quantum Materials Database"}, "values": {"sites": {"Rb1": {"Vzz_1e21_V_per_m2": 7.48, "asymmetry": 0.57, "Vzz_axis": "at 52° to its shortest bond (to O)", "isotope": "87Rb", "quadrupole_coupling_size_MHz": 24.2, "highest_NQR_line_MHz": 12.7}, "Rb2": {"Vzz_1e21_V_per_m2": 5.17, "asymmetry": 0.88, "Vzz_axis": "towards a neighbouring O", "isotope": "87Rb", "quadrupole_coupling_size_MHz": 16.7, "highest_NQR_line_MHz": 9.37}, "Cd": {"Vzz_1e21_V_per_m2": 31.7, "asymmetry": 0.38}, "Si": {"Vzz_1e21_V_per_m2": -3.41, "asymmetry": 0.68}, "O1": {"Vzz_1e21_V_per_m2": 9.0, "asymmetry": 0.18, "isotope": "17O", "quadrupole_coupling_size_MHz": 5.57, "highest_NQR_line_MHz": 1.66}, "O2": {"Vzz_1e21_V_per_m2": -4.33, "asymmetry": 0.94, "isotope": "17O", "quadrupole_coupling_size_MHz": 2.68, "highest_NQR_line_MHz": 0.716}, "O3": {"Vzz_1e21_V_per_m2": 4.3, "asymmetry": 0.11, "isotope": "17O", "quadrupole_coupling_size_MHz": 2.66, "highest_NQR_line_MHz": 0.796}, "O4": {"Vzz_1e21_V_per_m2": -4.24, "asymmetry": 0.81, "isotope": "17O", "quadrupole_coupling_size_MHz": 2.62, "highest_NQR_line_MHz": 0.716}}}, "ground_state": {"method": "r²SCAN", "program": "dft", "energy_above_hull_meV_per_atom": 55, "magnetic_order": "none"}, "notes_on_the_results": {"notes": ["Where the asymmetry is near 1, Vzz's sign and axis say little."]}, "run_times": {"this_property": ["r²SCAN single point with electric field gradients (14 atoms, 150 k-points): 9 s on 16 vCPUs (Intel Xeon)."]}}